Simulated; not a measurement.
{"material": "amorphous MgSiO₃ on monolayer MoS₂", "family": "amorphous insulators on monolayer channels", "design": {"channel": "MoS2", "host": "Si", "guest": "Mg", "share": 0.5, "nitrogen": 0}, "what": "one periodic stack of amorphous MgSiO₃ and monolayer MoS₂, with two interfaces", "formula": "Mg27Mo12H8O85S24Si27", "method": "A stack is periodic, with one perfect trigonal prismatic sheet of 12 formula units between the two faces of a film of the insulator. The film was melted and quenched alone by the learned potential PET-MAD, with every mass set to 25 u, and four hydrogens on each face, which extra anions balance (two H₂O in an oxide). Restraints kept it within 21 Å, the anions apart, and each hydrogen on an anion near its face. That potential, with D3's dispersion, laid the sheet on the film and set the stack's height. Then r²SCAN+rVV10 relaxed its atoms for up to about eight steps at Γ, and r²SCAN at one other k-point lined up the sheet and the film's middle by the potentials at their atoms. The insulator's edges are medians over 6 cells of the glass alone, which PET-MAD quenched and r²SCAN relaxed. They are from PBE0 with 1/ε∞ of exact exchange, in one snapshot of PET-MAD's zero-point and 300 K vibrations. The sheet is cut from the 2H crystal, as r²SCAN+rVV10 relaxes that. Its edges are the free sheet's in HSE06, each moved as spin–orbit coupling moves r²SCAN's. The code is our DFT code, but for the crystal, the spin–orbit shifts and the glass's ε∞, which are VASP's.", "check_against_measurements": {"summary": "This method failed its check, against 20 barriers for holes by photoemission on MoS₂ and WS₂ of one or more layers. A change of insulator was 1.31 eV off (root mean square), where 0.5 was allowed and predicting no change gives 1.28. The values were 1.0 eV off, and the worst, one each of TiO₂ and ZnO, 2.5 eV. Three changes of channel on silica were 0.95 eV off, against 0.57. Six conduction edges by internal photoemission were from 0.4 eV too low to 1.4 eV too high. These figures are from before hydrogen was tethered to the anions in the melt. The channel's gap, which the barrier for electrons subtracts, is unchecked, as are the density, the permittivity and the bonds.", "properties": {}}, "caveats": ["The barriers rest on the dipoles of the film's faces, which the potential and the assumed amount of hydrogen set, and the standard errors leave that out. The potential feels no long-range field, and nothing keeps a film unpolarised. So a stack's barriers are for the film's middle, between faces whose own can differ by 2 eV. An insulator that is grown on a sheet may meet it quite differently, and its screening of the sheet's gap isn't included.", "A stack has a gap if r²SCAN gives it over 0.3 eV at its one k-point. The others are averaged in, and the mean is unsound if they are the majority.", "By our own rule, a cell is partly crystallised if its cations' strongest Bragg peak is over half a perfect crystal's. Glassy ones have 0.15 to 0.4 of it, and some lie between.", "The hybrid's gaps of these glasses can miss those of real films by about 2 eV either way. Silica's is 9.9 eV against a measured 8.9 (Afanas'ev and Stesmans, 2000).", "The quick quench leaves defects in some films, such as molecules of water, or silicon with under four anions."], "against_photoemission": "This very pair wasn't compared. In the check's SiO₂ on monolayer MoS₂, the insulator's conduction edge over the channel's valence edge is 1.41 eV above one group's measured value. In the check's SiO₂ on multilayer MoS₂, the insulator's conduction edge over the channel's valence edge is 0.97 eV above one group's measured value. This design may miss by another amount.", "this_stack": {"electron_barrier_ev": 3.595, "hole_barrier_ev": 2.176, "r2scan_gap_at_one_k_point_ev": 2.099}, "mean_of_all_stacks": {"electron_barrier_ev": 2.913, "hole_barrier_ev": 2.859, "percent_with_a_gap": 100.0}, "partly_crystallised": false, "strongest_bragg_peak_of_the_cations": 0.196, "closest_pair_across_without_hydrogen": {"atoms": "S–O", "angstrom": 2.84}, "hydrogens_on_no_anion": 0, "oxygens_with_two_or_more_hydrogens": 1, "silicons_with_under_four_anions": 0, "quench_ps": 14.4, "structure_from_learned_potential": {"lattice_angstrom": [[11.0, 0.0, 0.0], [-5.5, 9.526, 0.0], [0.0, 0.0, 25.573]], "sites_fractional": [["Mo", 0.1532, 0.6761, 0.0538], ["S", 0.8196, 0.3434, 0.9932], ["S", 0.8199, 0.3418, 0.1148], ["Mo", 0.3197, 0.0101, 0.0537], ["S", 0.9837, 0.6754, 0.9948], ["S", 0.9878, 0.6771, 0.115], ["Mo", 0.1535, 0.1766, 0.0533], ["S", 0.8203, 0.8432, 0.9923], ["S", 0.8186, 0.8458, 0.1133], ["Mo", 0.3189, 0.5083, 0.0527], ["S", 0.9875, 0.1773, 0.9924], ["S", 0.9864, 0.176, 0.114], ["Mo", 0.486, 0.8428, 0.0532], ["S", 0.152, 0.5091, 0.9926], ["S", 0.1534, 0.5089, 0.114], ["Mo", 0.486, 0.3431, 0.0535], ["S", 0.1531, 0.0092, 0.9928], ["S", 0.1534, 0.0109, 0.1146], ["Mo", 0.6525, 0.6764, 0.0531], ["S", 0.3202, 0.3422, 0.9923], ["S", 0.3194, 0.3435, 0.1141], ["Mo", 0.8201, 0.0108, 0.0527], ["S", 0.4859, 0.6759, 0.9921], ["S", 0.4837, 0.6747, 0.1132], ["Mo", 0.6531, 0.1761, 0.0536], ["S", 0.3199, 0.8438, 0.993], ["S", 0.3198, 0.8435, 0.1144], ["Mo", 0.8187, 0.5087, 0.0546], ["S", 0.4867, 0.1767, 0.9929], ["S", 0.4866, 0.1767, 0.1142], ["Mo", 0.9862, 0.844, 0.0542], ["S", 0.6535, 0.5094, 0.993], ["S", 0.6522, 0.5104, 0.1144], ["Mo", 0.9861, 0.3422, 0.0535], ["S", 0.6529, 0.0102, 0.9926], ["S", 0.6531, 0.0091, 0.114], ["O", 0.8124, 0.0549, 0.5479], ["Si", 0.5073, 0.3539, 0.5937], ["O", 0.9089, 0.9922, 0.6704], ["O", 0.9474, 0.0143, 0.4711], ["Mg", 0.2542, 0.3555, 0.6376], ["O", 0.5713, 0.4996, 0.235], ["Si", 0.7615, 0.4169, 0.6711], ["O", 0.2841, 0.3573, 0.7746], ["O", 0.6094, 0.7512, 0.2199], ["O", 0.6361, 0.4039, 0.6342], ["O", 0.5744, 0.8065, 0.7862], ["O", 0.2814, 0.8196, 0.3469], ["O", 0.8461, 0.6058, 0.8792], ["Si", 0.3158, 0.2328, 0.3614], ["Si", 0.6399, 0.9471, 0.5494], ["Mg", 0.5084, 0.2279, 0.8446], ["O", 0.3198, 0.8707, 0.6411], ["Si", 0.1994, 0.9118, 0.4925], ["Mg", 0.7245, 0.8257, 0.6408], ["O", 0.5415, 0.7825, 0.3135], ["O", 0.9934, 0.2426, 0.3008], ["O", 0.5724, 0.9089, 0.4895], ["Si", 0.1655, 0.6658, 0.7689], ["O", 0.6259, 0.9169, 0.869], ["O", 0.5771, 0.5819, 0.4948], ["O", 0.1455, 0.4154, 0.5907], ["O", 0.0255, 0.6239, 0.8051], ["O", 0.8771, 0.3951, 0.2737], ["O", 0.59, 0.6082, 0.3842], ["Mg", 0.2662, 0.6649, 0.4814], ["Mg", 0.0743, 0.4918, 0.6483], ["Mg", 0.3296, 0.982, 0.3971], ["Mg", 0.9675, 0.9818, 0.7447], ["Mg", 0.4671, 0.6129, 0.5522], ["Mg", 0.4756, 0.9304, 0.8184], ["O", 0.5705, 0.3583, 0.5345], ["O", 0.2227, 0.5595, 0.7857], ["O", 0.6675, 0.4288, 0.3366], ["Si", 0.9331, 0.7873, 0.2622], ["Mg", 0.2071, 0.741, 0.2757], ["O", 0.0157, 0.9511, 0.2672], ["Si", 0.4741, 0.7276, 0.256], ["O", 0.4051, 0.1873, 0.5955], ["O", 0.129, 0.7104, 0.8983], ["O", 0.9612, 0.8016, 0.7404], ["O", 0.3254, 0.3153, 0.3069], ["Si", 0.6533, 0.4901, 0.4942], ["O", 0.6971, 0.7175, 0.7127], ["Mg", 0.0515, 0.7493, 0.6743], ["O", 0.5828, 0.1284, 0.7968], ["O", 0.3655, 0.553, 0.2488], ["O", 0.0451, 0.8554, 0.8504], ["O", 0.1208, 0.9455, 0.6534], ["Si", 0.2205, 0.6575, 0.3704], ["O", 0.0342, 0.8134, 0.5], ["O", 0.2785, 0.9277, 0.5486], ["O", 0.4812, 0.0869, 0.6971], ["Mg", 0.3193, 0.0654, 0.6536], ["O", 0.1738, 0.4169, 0.6933], ["Si", 0.1496, 0.4134, 0.5277], ["O", 0.059, 0.5866, 0.3958], ["Si", 0.269, 0.4789, 0.7442], ["O", 0.6616, 0.692, 0.8616], ["O", 0.5761, 0.0317, 0.5794], ["O", 0.0834, 0.6864, 0.6007], ["Mg", 0.4256, 0.5301, 0.435], ["Si", 0.0049, 0.689, 0.8584], ["Mg", 0.9324, 0.6945, 0.5597], ["O", 0.3181, 0.6301, 0.4103], ["Mg", 0.4793, 0.1233, 0.5376], ["O", 0.6378, 0.424, 0.4343], ["O", 0.8403, 0.7158, 0.2068], ["O", 0.0122, 0.7027, 0.2795], ["O", 0.8743, 0.3911, 0.6448], ["Mg", 0.697, 0.7876, 0.3496], ["O", 0.3081, 0.5007, 0.5031], ["O", 0.0316, 0.229, 0.4102], ["O", 0.7778, 0.1099, 0.4406], ["O", 0.3187, 0.7119, 0.5564], ["O", 0.7312, 0.578, 0.7871], ["Si", 0.252, 0.7918, 0.5873], ["O", 0.4289, 0.1757, 0.3596], ["O", 0.8505, 0.6429, 0.3874], ["O", 0.5812, 0.4127, 0.8669], ["O", 0.4259, 0.5929, 0.7231], ["O", 0.1662, 0.081, 0.7696], ["Mg", 0.5206, 0.9478, 0.3183], ["O", 0.5754, 0.1531, 0.4694], ["O", 0.6941, 0.3312, 0.7254], ["Mg", 0.2059, 0.4074, 0.2964], ["O", 0.6992, 0.122, 0.2948], ["O", 0.1864, 0.5695, 0.3152], ["O", 0.8363, 0.583, 0.6904], ["Mg", 0.1724, 0.1779, 0.4465], ["O", 0.247, 0.826, 0.4533], ["Si", 0.6841, 0.5352, 0.3836], ["Si", 0.5553, 0.1924, 0.7441], ["O", 0.6139, 0.8045, 0.5774], ["O", 0.4385, 0.2342, 0.7701], ["O", 0.3372, 0.3338, 0.4114], ["Si", 0.2928, 0.2284, 0.7474], ["O", 0.2621, 0.0653, 0.4677], ["Si", 0.8972, 0.0763, 0.4205], ["Si", 0.9646, 0.0867, 0.5294], ["O", 0.041, 0.0493, 0.5754], ["Mg", 0.6189, 0.2565, 0.3925], ["Si", 0.6932, 0.8369, 0.8328], ["O", 0.2834, 0.8274, 0.7851], ["Si", 0.6962, 0.5641, 0.8499], ["Mg", 0.9082, 0.5387, 0.3331], ["Mg", 0.5177, 0.3476, 0.2838], ["O", 0.819, 0.5657, 0.5053], ["Si", 0.6865, 0.6607, 0.2346], ["O", 0.1221, 0.6412, 0.7087], ["O", 0.1632, 0.0944, 0.3698], ["Mg", 0.0142, 0.0721, 0.3208], ["Mg", 0.517, 0.966, 0.6517], ["O", 0.7718, 0.7213, 0.2927], ["Si", 0.9918, 0.9503, 0.6279], ["O", 0.2959, 0.2331, 0.685], ["O", 0.0893, 0.2449, 0.5131], ["Mg", 0.9659, 0.6613, 0.4476], ["O", 0.5324, 0.0008, 0.3916], ["Mg", 0.9906, 0.3831, 0.4221], ["O", 0.0666, 0.472, 0.4922], ["Si", 0.5639, 0.7421, 0.7273], ["O", 0.3943, 0.8139, 0.2448], ["O", 0.8739, 0.7916, 0.6095], ["O", 0.5447, 0.2018, 0.2465], ["Si", 0.8076, 0.6682, 0.736], ["O", 0.8483, 0.9246, 0.8107], ["Mg", 0.215, 0.9565, 0.8061], ["O", 0.8487, 0.9713, 0.3714], ["O", 0.5856, 0.8545, 0.684], ["Si", 0.851, 0.2541, 0.3095], ["Si", 0.6083, 0.0359, 0.4478], ["O", 0.4364, 0.4513, 0.5995], ["O", 0.8396, 0.3221, 0.3663], ["O", 0.3683, 0.0323, 0.862], ["H", 0.5387, 0.1879, 0.2092], ["H", 0.8833, 0.3971, 0.2363], ["H", 0.6136, 0.1745, 0.2614], ["H", 0.4267, 0.5139, 0.238], ["H", 0.326, 0.9986, 0.8957], ["H", 0.9694, 0.8749, 0.8403], ["H", 0.6545, 0.9474, 0.9047], ["H", 0.1321, 0.6299, 0.9115]]}, "structure_after_r2scan": {"lattice_angstrom": [[11.0, 0.0, 0.0], [-5.5, 9.526, 0.0], [0.0, 0.0, 25.573]], "sites_fractional": [["Mo", 0.1543, 0.7121, 0.0531], ["S", 0.8211, 0.3793, 0.9925], ["S", 0.8203, 0.3782, 0.115], ["Mo", 0.3205, 0.045, 0.0534], ["S", 0.9863, 0.7128, 0.9936], ["S", 0.9897, 0.7121, 0.1145], ["Mo", 0.1543, 0.2118, 0.0536], ["S", 0.8212, 0.8787, 0.9923], ["S", 0.82, 0.8789, 0.1146], ["Mo", 0.3206, 0.5443, 0.0531], ["S", 0.9877, 0.2118, 0.9926], ["S", 0.9873, 0.2113, 0.1148], ["Mo", 0.4867, 0.8783, 0.053], ["S", 0.1533, 0.5436, 0.9929], ["S", 0.1544, 0.5452, 0.1145], ["Mo", 0.4874, 0.379, 0.053], ["S", 0.1534, 0.0447, 0.9926], ["S", 0.1545, 0.0453, 0.115], ["Mo", 0.6538, 0.7123, 0.0532], ["S", 0.3205, 0.3776, 0.992], ["S", 0.3213, 0.3788, 0.1146], ["Mo", 0.8209, 0.0451, 0.0535], ["S", 0.4868, 0.7113, 0.9918], ["S", 0.4855, 0.7115, 0.1135], ["Mo", 0.6544, 0.2121, 0.0533], ["S", 0.3204, 0.8788, 0.9921], ["S", 0.3207, 0.8785, 0.1144], ["Mo", 0.8208, 0.5457, 0.0539], ["S", 0.4875, 0.2119, 0.9921], ["S", 0.4876, 0.2121, 0.1142], ["Mo", 0.9871, 0.8787, 0.0542], ["S", 0.6548, 0.546, 0.9923], ["S", 0.6532, 0.5456, 0.1138], ["Mo", 0.9867, 0.3778, 0.0538], ["S", 0.6545, 0.0452, 0.9922], ["S", 0.6533, 0.0445, 0.1144], ["O", 0.812, 0.0459, 0.5476], ["Si", 0.5069, 0.3465, 0.5942], ["O", 0.9097, 0.9855, 0.6707], ["O", 0.9471, 0.0047, 0.471], ["Mg", 0.2513, 0.3459, 0.6374], ["O", 0.5739, 0.4868, 0.2343], ["Si", 0.7599, 0.411, 0.6719], ["O", 0.2888, 0.355, 0.7742], ["O", 0.6069, 0.737, 0.2184], ["O", 0.6318, 0.3981, 0.6366], ["O", 0.5698, 0.7938, 0.7876], ["O", 0.2812, 0.8093, 0.3454], ["O", 0.846, 0.599, 0.8799], ["Si", 0.3162, 0.2218, 0.3616], ["Si", 0.6397, 0.9385, 0.55], ["Mg", 0.5087, 0.2213, 0.8455], ["O", 0.322, 0.8634, 0.641], ["Si", 0.1985, 0.9052, 0.4932], ["Mg", 0.7256, 0.8195, 0.6416], ["O", 0.5397, 0.7713, 0.3116], ["O", 0.9926, 0.2314, 0.3008], ["O", 0.5706, 0.8984, 0.4904], ["Si", 0.1638, 0.6578, 0.7687], ["O", 0.6246, 0.9107, 0.8691], ["O", 0.5779, 0.5745, 0.495], ["O", 0.1452, 0.4077, 0.5903], ["O", 0.0237, 0.6147, 0.8052], ["O", 0.8729, 0.3814, 0.2739], ["O", 0.5899, 0.599, 0.3837], ["Mg", 0.2652, 0.6565, 0.4808], ["Mg", 0.0723, 0.4836, 0.6473], ["Mg", 0.326, 0.9713, 0.3966], ["Mg", 0.9667, 0.976, 0.7452], ["Mg", 0.4653, 0.6045, 0.5522], ["Mg", 0.4738, 0.9238, 0.8189], ["O", 0.5753, 0.3534, 0.5357], ["O", 0.2209, 0.5516, 0.7858], ["O", 0.669, 0.4198, 0.337], ["Si", 0.9323, 0.7768, 0.2613], ["Mg", 0.2053, 0.7291, 0.2743], ["O", 0.0174, 0.9408, 0.2665], ["Si", 0.4715, 0.7147, 0.2543], ["O", 0.406, 0.1794, 0.5954], ["O", 0.1268, 0.6992, 0.8985], ["O", 0.9606, 0.7953, 0.7418], ["O", 0.3242, 0.3022, 0.3066], ["Si", 0.6554, 0.4838, 0.4945], ["O", 0.6951, 0.7092, 0.714], ["Mg", 0.0485, 0.7405, 0.6741], ["O", 0.5825, 0.1217, 0.7974], ["O", 0.364, 0.5393, 0.2479], ["O", 0.0454, 0.8482, 0.851], ["O", 0.1213, 0.9378, 0.6541], ["Si", 0.2202, 0.6473, 0.3691], ["O", 0.0333, 0.8098, 0.5014], ["O", 0.2807, 0.9193, 0.5483], ["O", 0.4807, 0.0804, 0.6978], ["Mg", 0.3198, 0.0576, 0.6537], ["O", 0.17, 0.4071, 0.6935], ["Si", 0.1491, 0.4047, 0.5273], ["O", 0.0593, 0.5773, 0.3944], ["Si", 0.2681, 0.4728, 0.7435], ["O", 0.6614, 0.6859, 0.8635], ["O", 0.5769, 0.0242, 0.5797], ["O", 0.0848, 0.6789, 0.6007], ["Mg", 0.4254, 0.5204, 0.4347], ["Si", 0.0039, 0.6813, 0.8584], ["Mg", 0.9326, 0.6867, 0.56], ["O", 0.318, 0.6219, 0.4097], ["Mg", 0.4815, 0.1168, 0.5375], ["O", 0.6381, 0.4163, 0.4347], ["O", 0.84, 0.7093, 0.2053], ["O", 0.0092, 0.6895, 0.2781], ["O", 0.872, 0.3864, 0.6442], ["Mg", 0.696, 0.7781, 0.3487], ["O", 0.3074, 0.4914, 0.5026], ["O", 0.0308, 0.2182, 0.4098], ["O", 0.7745, 0.095, 0.439], ["O", 0.3193, 0.7035, 0.556], ["O", 0.7297, 0.5713, 0.7885], ["Si", 0.2537, 0.784, 0.5873], ["O", 0.4309, 0.1668, 0.36], ["O", 0.8514, 0.6353, 0.3873], ["O", 0.5805, 0.4063, 0.8686], ["O", 0.4222, 0.5895, 0.7207], ["O", 0.1662, 0.0769, 0.7703], ["Mg", 0.5184, 0.9355, 0.3194], ["O", 0.577, 0.144, 0.4692], ["O", 0.6953, 0.3242, 0.7262], ["Mg", 0.2055, 0.3955, 0.2962], ["O", 0.6982, 0.1091, 0.2964], ["O", 0.1868, 0.5587, 0.3141], ["O", 0.835, 0.5763, 0.6918], ["Mg", 0.1724, 0.1691, 0.4467], ["O", 0.2381, 0.8145, 0.4528], ["Si", 0.685, 0.527, 0.3838], ["Si", 0.5554, 0.186, 0.7447], ["O", 0.6132, 0.7965, 0.5786], ["O", 0.4386, 0.2279, 0.7706], ["O", 0.3363, 0.3242, 0.4108], ["Si", 0.2936, 0.2233, 0.7476], ["O", 0.2643, 0.0593, 0.4686], ["Si", 0.8965, 0.065, 0.42], ["Si", 0.9643, 0.0773, 0.5292], ["O", 0.0407, 0.0411, 0.5757], ["Mg", 0.6211, 0.249, 0.3935], ["Si", 0.6911, 0.8287, 0.8335], ["O", 0.281, 0.8193, 0.7856], ["Si", 0.6957, 0.5578, 0.8512], ["Mg", 0.9057, 0.5277, 0.333], ["Mg", 0.5184, 0.3361, 0.2842], ["O", 0.8212, 0.5596, 0.5049], ["Si", 0.686, 0.6491, 0.2337], ["O", 0.1203, 0.6336, 0.7087], ["O", 0.1646, 0.0815, 0.3703], ["Mg", 0.0167, 0.0612, 0.3207], ["Mg", 0.5188, 0.9605, 0.6523], ["O", 0.7715, 0.711, 0.2916], ["Si", 0.9924, 0.943, 0.6284], ["O", 0.2964, 0.2264, 0.6851], ["O", 0.0881, 0.2357, 0.513], ["Mg", 0.9708, 0.6596, 0.4472], ["O", 0.5257, 0.9833, 0.3928], ["Mg", 0.9928, 0.3749, 0.4216], ["O", 0.0662, 0.4629, 0.4917], ["Si", 0.5629, 0.7356, 0.7278], ["O", 0.3898, 0.798, 0.2414], ["O", 0.8747, 0.7832, 0.6108], ["O", 0.5391, 0.1836, 0.2486], ["Si", 0.8068, 0.6618, 0.7374], ["O", 0.8454, 0.9164, 0.8109], ["Mg", 0.2147, 0.951, 0.806], ["O", 0.8507, 0.9601, 0.3708], ["O", 0.59, 0.8526, 0.6858], ["Si", 0.8502, 0.2423, 0.3103], ["Si", 0.6062, 0.0238, 0.4479], ["O", 0.4333, 0.4416, 0.5991], ["O", 0.8393, 0.3113, 0.3668], ["O", 0.3685, 0.0238, 0.8624], ["H", 0.5367, 0.173, 0.2111], ["H", 0.8991, 0.3912, 0.2377], ["H", 0.6117, 0.161, 0.2633], ["H", 0.4251, 0.5002, 0.2377], ["H", 0.3253, 0.9873, 0.896], ["H", 0.9693, 0.867, 0.8409], ["H", 0.6622, 0.9533, 0.9026], ["H", 0.1473, 0.6238, 0.8995]]}, "definitions": "The barrier for holes is the channel's valence edge less the insulator's, and that for electrons is the insulator's conduction edge less the channel's. By our own rule, the glass's valence edge passes over one filled level for every 20 anions, which in oxides usually puts it 0.2 to 0.7 eV under the highest, and with nitrogen can put it further. Its conduction edge passes over up to as many empty levels that are spread over fewer than ten atoms.", "run_times": ["r²SCAN and HSE06 on the channel in our DFT code, 2 runs (3 to 12 atoms): 8 to 30 s each on 16 vCPUs (AMD EPYC, Intel Xeon).", "melt, quench and vibrations of the glass with PET-MAD, 6 runs (120 atoms): 3,242 to 4,259 s each on 4 vCPUs (AMD EPYC).", "r²SCAN relaxation of the glass in our DFT code, 6 runs (120 atoms): 161 to 710 s each on 16 vCPUs (Intel Xeon).", "levels of the glass in our DFT code, once with HSE06 and twice with dielectric-dependent PBE0, 6 runs (120 atoms): 285 to 844 s each on 16 vCPUs (AMD EPYC, Intel Xeon).", "melt and quench of the film with PET-MAD, 16 runs (147 atoms): 1,619 to 2,814 s each on 4 vCPUs (AMD EPYC).", "relaxation of the sheet on the film with PET-MAD and D3, 16 runs (183 atoms): 581 to 711 s each on 4 vCPUs (AMD EPYC).", "r²SCAN+rVV10 relaxation of the stack in our DFT code, 16 runs (183 atoms): 52 to 337 s each on 16 vCPUs (AMD EPYC, Intel Xeon)."]}